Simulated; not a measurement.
{"formula": "BaSiO3", "space_group": "P2_12_12_1", "property": "surface energy and band edges", "of": {"face": "(0 1 1)", "termination": "BaO, with BaO at 0.63 Å and O at 0.98 Å beneath it as cut"}, "method": {"name": "r²SCAN on a slab", "program": "dft"}, "notes": ["The cut breaks 22.3 Ba–O (2.67 to 3.27 Å) bonds per nm², for the two new faces together.", "The slab is bare and stoichiometric. A learned potential (PET-OMat) chose its cut and starting positions, from which r²SCAN relaxed it, with its middle held.", "The remaining notes are on the crystal's structure and ground state.", "A real form can lie above another if it is made at high pressure or temperature. DFT can also misrank two forms, as r²SCAN puts rutile above anatase, and hcp Co above bcc.", "The gap in r²SCAN is typically 20 to 30% too narrow, by our tests."], "caution": "Some of these results are doubtful; see the notes after them.", "values": {"surface_energy_J_per_m2": null, "ionisation_energy_eV": null, "electron_affinity_eV": null}, "structure": {"cell": {"a": 4.589, "b": 5.617, "c": 12.473}, "sites": [["Ba", "4a", 0.2292, 0.1868, 0.1425], ["Si", "4a", 0.176, 0.8005, 0.9266], ["O", "4a", 0.177, 0.28, 0.5433], ["O", "4a", 0.2413, 0.0762, 0.9041], ["O", "4a", 0.2435, 0.6142, 0.8328]], "relaxed_in": "r²SCAN", "starting_structure": "a calculated one from the Materials Project", "slab": {"atoms": 80, "thickness_A": 20.5, "surface_cell": {"a": 4.59, "b": 13.68, "gamma": 90.0}}}, "ground_state": {"method": "r²SCAN", "program": "dft", "energy_above_hull_meV_per_atom": 15, "magnetic_order": "none"}, "notes_on_the_results": {"notes": ["More than 3.5 Å below the face, neighbouring atoms move 0.5 Å against each other as the slab relaxes, so it may no longer be a piece of this crystal. So its figures are unreliable, and none is given as a value.", "The remaining notes are on the crystal's structure and ground state.", "The crystal lies 15 meV per atom above another structure of this formula, one from the Materials Project in space group C2/c."], "on_the_method": {"known_error": "None applies, since it gives no value."}}, "run_times": {"this_property": ["The learned potential PET-OMat, screening and relaxations of candidate slabs, 3 runs (at most 128 atoms): from 2.4 min (1 face) to 13 min (12 faces) on 16 vCPUs, summing to 19 min.", "r²SCAN relaxation in a fixed cell, 6 runs (cell with vacuum): from 22 s (20 atoms, 12 k-points, 5 steps) to 21 min (100 atoms, 6 k-points, 9 steps) on 16 vCPUs, summing to 38 min.", "r²SCAN single point, 6 runs: from 20 s (20 atoms, 20 k-points, cell with vacuum) to 1.8 min (60 atoms, 3 k-points, cell with vacuum) on 4 vCPUs, summing to 4.2 min.", "r²SCAN single point, 5 runs (cell with vacuum): from 19 s (40 atoms, 20 k-points) to 93 s (100 atoms, 8 k-points) on 16 vCPUs, summing to 4.5 min.", "r²SCAN single point with band energies, 3 runs (cell with vacuum): from 47 s (40 atoms, 20 k-points, bands at 28 k-points) to 9.3 min (100 atoms, 8 k-points, bands at 18 k-points) on 16 vCPUs, summing to 14 min.", "r²SCAN single point with band energies, 2 runs (20 atoms, bands at 1 k-point): 25 s (18 k-points) and 32 s (30 k-points) on 4 vCPUs.", "HSE06 single point with band energies (20 atoms, 18 k-points, bands at 1 k-point): 59 s on 16 vCPUs (AMD EPYC).", "HSE06 single point, 2 runs (cell with vacuum): 59 s (20 atoms, 9 k-points) and 7.4 min (60 atoms, 3 k-points) on 16 vCPUs (AMD EPYC).", "Together these used 23 vCPU-hours.", "These runs were for 3 cuts of its faces together."]}}